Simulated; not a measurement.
{"formula": "La5NS4", "space_group": "R-3m", "property": "optical response and colour of a metal", "method": {"name": "r²SCAN", "program": "dft", "known_error": "In our tests on 21 metals, its reflectance near 633 nm missed the measured one by 4 percentage points in the median, but by 19 to 28 in copper, TiN and AuAl₂, and in an earlier test by 38 in VN."}, "notes": ["The spectrum is that of independent particles, without local fields or spin–orbit coupling. The free electrons' damping isn't calculated, but taken as 0.1 eV. The transitions between bands are smeared by 0.1 eV, and their lifetimes, which would smooth peaks and dips, are left out.", "A reflectance is a flat surface's at normal incidence, and the colour is that of its mirror reflection in daylight. They and ε are means over polarisations. The film is free-standing and has that mean ε, and the sunlight is AM1.5G. The sphere is far smaller than the wavelength, and a value for a range is a mean over photon energy. The dip is the lowest clear local minimum from 390 to 750 nm, and its place is only rough.", "r²SCAN misplaces the f levels of La, so the transitions from or to them are unreliable.", "The lowest plasmon is taken as the first energy at which ε₁ rises through zero with an ε₂ under 2, or under 5 if that zero is sharp. The strongest peak of energy loss can lie far higher."], "values": {"unscreened_plasma_energy_of_free_electrons_eV": 4.53, "least_unscreened_plasma_energy_over_polarisations_eV": 4.36, "polarisation_of_plasmon_and_onset": "along c", "lowest_plasmon_eV": 2.13, "interband_onset_eV": null, "width_of_clear_window_above_plasmon_eV": 0.0, "reflectance_percent": {"450 nm": 17, "550 nm": 11, "633 nm": 43, "650 nm": 52}, "permittivity_at_633_nm": {"ε1": -1.4, "ε2": 1.7}, "dip_in_reflectance": {"wavelength_nm": 530, "reflectance_percent": 10}, "interband_ε2": {"0.5 eV": 20, "0.75 eV": 8.2, "1 eV": 4.3, "1.25 eV": 2.7, "1.5 eV": 1.7, "2 eV": 1.4, "3 eV": 3.3, "5 eV": 3.6}, "plasmonic_quality_−ε1/ε2_at_633_nm": 0.83, "colour_CIELAB": {"L*": 48, "a*": 35, "b*": 2, "C*": 35}, "sunlight_absorbed_by_an_opaque_piece_percent": 43, "daylight_through_a_10_nm_film_percent": 82, "width_of_hyperbolic_range_eV": 0.0, "absorption_of_a_small_sphere_in_water_um2_per_um3": {"400 to 700 nm": 30, "700 to 1350 nm": 21}, "mean_interband_ε2_from_800_to_2500_nm": 5.8}, "structure": {"cell": {"a": 4.029, "c": 51.166}, "sites": [["La", "3a", 0, 0, 0], ["La", "6c", 0, 0, 0.1935], ["La", "6c", 0, 0, 0.4022], ["N", "3b", 0, 0, 0.5], ["S", "6c", 0, 0, 0.1037], ["S", "6c", 0, 0, 0.2987]], "relaxed_in": "r²SCAN", "starting_structure": "a calculated one, made by putting other elements into a structure from the Materials Project or the Crystallography Open Database and relaxing it with the learned potential PET-OMat"}, "ground_state": {"method": "r²SCAN", "program": "dft", "energy_above_hull_meV_per_atom": 24, "magnetic_order": "none"}, "notes_on_the_results": {"notes": ["The free electrons' plasma energy is 4.53 eV (4.4 across c and 4.8 along c). The plasmon is given for light polarised along c, where the crystal conducts best. With the transitions between bands, the lowest plasmon lies at 2.13 eV, where that polarisation's ε₁ rises through zero and ε₂, with the free electrons' part, is 1.4. By axis, the lowest plasmons are: 2.12 eV across c and 2.13 eV along c.", "Up to 8 eV, the mean ε₂ of the transitions between bands has local peaks of 3.5 at 2.9 eV, 5.4 at 4.8 eV and 8.6 at 6.2 eV. For light polarised along c, the ε₂ of the transitions between bands is already over 1 at 0.3 eV, the lowest energy that is looked at, so no onset is given. It is over 1 at the plasmon, so no clear window, in which it would stay under 1, opens there.", "At 633 nm, depending on the polarisation, it reflects 41% across c and 48% along c, a contrast of 6 points by the unrounded values.", "Between 0.5 and 5 eV, a small sphere of it in water absorbs with its most prominent peak at 1.78 eV, where its cross-section for each volume is 104 μm² per μm³ and ε is −3.4 + 1.7i. The sphere's plasmon needs ε₁ near −3.5 and a small ε₂.", "From 7.58 eV to 8 eV, the highest that is looked at, ε₁ is negative for one polarisation and positive for another. But to count as hyperbolic it has to be larger in size than ε₂ in both, and no such range is 0.05 eV wide. Within that stretch it comes nearest at 7.72 eV, where ε is −0.81 + 6.5i across c and 1.0 + 7.4i along c."]}, "run_times": {"this_property": ["r²SCAN single point with independent-particle optics (10 atoms, 242 k-points, 121-point k-mesh for the optics, 170 bands, k·p interpolation between the k-points): 95 s on 4 vCPUs (AMD EPYC)."]}}